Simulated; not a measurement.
{"formula": "W0.5Rh0.5O2", "space_group": "P4_2/mnm", "property": "random alloy", "of": {"alloy": "W1-xRhxO2", "x": 0.5}, "method": {"name": "r²SCAN+U (U = 3 eV on W) on a special quasirandom cell of 60 atoms, at 0 K and without the entropy of mixing; the gap is HSE06's without spin–orbit coupling, from that cell's highest filled level to its lowest empty one", "program": "The DFT code, and icet 4.0 for the arrangement", "known_error": "In our one test on a magnet of a 4d or 5d metal HSE06's gap was about 2 eV wider than the measured one, and in 44 magnetic insulators of 3d metals it missed by 0.7 eV on average."}, "notes": ["The gap is that of one small arrangement, whose outermost levels may lie on a few atoms, so it can differ in a larger cell.", "HSE06 can hold up the moments of an open d shell, and open a false gap in a compound that is really a metal, or make a real gap far too wide.", "r²SCAN+U can choose the wrong magnetic order for an end member, or give one to a crystal that really has none.", "Spin–orbit coupling is left out, though it is strong on W, and can change or remove the moments, and with them the order and any gap.", "The distances are means over each shared site's 6 nearest atoms.", "The formation energy is relative to fcc Rh, W's fitted energy and O₂'s fitted energy."], "values": {"band_gap_eV": 0.41, "mixing_energy_meV_per_atom": -113.8, "interaction_parameter_eV_per_shared_site": -1.365, "formation_energy_eV_per_atom": -1.635, "net_spin_moment_μB_per_atom": 0.2, "mean_sizes_of_spin_moments_in_atomic_spheres_μB": {"Rh": 0.08, "W": 0.51}, "density_g_per_cm3": 8.82, "volume_Å3_per_atom": 11.01, "volume_above_vegards_law_percent": -0.2, "mean_nearest_neighbour_distances_Å": {"W–O": 1.99, "Rh–O": 2.02}}, "structure": {"cell": {"a": 4.581, "c": 3.146}, "sites": [[{"W": 0.5, "Rh": 0.5}, "2a", 0, 0, 0], ["O", "4f", 0.3046, 0.3046, 0]], "relaxed_in": "r²SCAN+U", "starting_structure": "one between the relaxed WO2 and RhO2, both begun in the structure of WO2, which is a calculated one from the Materials Project"}, "ground_state": {"method": "r²SCAN+U", "program": "dft", "energy_above_hull_meV_per_atom": 106}, "notes_on_the_results": {"notes": ["Among measured and predicted phases the hull is of Rh2WO6 (P4_2/mnm), WO3 (Pbcn) and Rh, and lies 220 meV per atom below the end members in this structure, from which the mixing energy is taken.", "The cell's spins were started in the ferromagnetic order that was found for WO2, but any on Rh as they lie in RhO2, with its ions' orbitals filled as in the end members. No other start was tried, so a lower state may exist, and a real alloy's spins may be disordered. The mixing energy is taken from each end member's own lowest state, which for RhO2 is ferromagnetic.", "The structure is the supercell's average, in WO2's symmetry, and the atoms lie up to 0.17 Å from its sites. A learned potential took the relaxation's first steps, and DFT finished it.", "Another structure of this formula, one built by analogy with a form of CoWO₄, in space group P2/c, lies 6 meV per atom above the crystal."]}, "run_times": {"this_property": ["r²SCAN+U single point, 54 runs: from 3 s (6 atoms, 72 k-points, spin-polarised, light settings) to 28 s (12 atoms, 256 k-points, spin-polarised) on 4 vCPUs (AMD EPYC), summing to 8.2 min.", "r²SCAN+U single point, 15 runs (spin-polarised): from 7 s (12 atoms, 192 k-points, light settings) to 46 s (12 atoms, 320 k-points) on 16 vCPUs (AMD EPYC), summing to 5.2 min.", "r²SCAN+U search for the lowest filling of the orbitals, 5 runs (spin-polarised, light settings): from 2 s (6 atoms, 54 k-points) to 3.2 min (12 atoms, 3×3×3 k-mesh) on 4 vCPUs, summing to 5.0 min.", "r²SCAN+U relaxation, 5 runs (6 atoms): from 9 s (512 k-points, spin-polarised, 7 steps) to 24 s (512 k-points, spin-polarised, 9 steps) on 4 vCPUs (AMD EPYC), summing to 69 s.", "r²SCAN+U relaxation, 14 runs (spin-polarised): from 6 s (12 atoms, 5×5×5 k-mesh, 2 steps) to 32 s (24 atoms, 64 k-points, 11 steps) on 16 vCPUs (AMD EPYC), summing to 4.1 min.", "r²SCAN+U single point, 5 runs (12 atoms, 64 k-points, spin-polarised): 13 to 22 s each on 4 vCPUs, summing to 88 s.", "r²SCAN+U single point (60 atoms, 168 k-points, spin-polarised): 5.0 min on 16 vCPUs (AMD EPYC).", "r²SCAN+U relaxation, 2 runs (spin-polarised): 23 s (12 atoms, 256 k-points, 8 steps) and 10 min (60 atoms, 4×4×4 k-mesh, 7 steps) on 16 vCPUs.", "r²SCAN+U single point with band energies, 2 runs (6 atoms, 1,440 k-points, spin-polarised): 9 s (bands at 282 k-points) and 15 s (bands at 906 k-points) on 16 vCPUs (AMD EPYC).", "r²SCAN+U single point with band energies, 2 runs (6 atoms, 1,440 k-points, spin-polarised): 8 s (bands at 15 k-points) and 8 s (bands at 17 k-points) on 4 vCPUs (AMD EPYC).", "r²SCAN+U single point with density of states (6 atoms, 250 k-points, 2,000-point k-mesh for the density of states, spin-polarised): 7 s on 4 vCPUs (AMD EPYC).", "r²SCAN+U+SOC single point with density of states (6 atoms, 250 k-points, 2,000-point k-mesh for the density of states): 23 s on 16 vCPUs (AMD EPYC).", "r²SCAN+U+SOC single point with band energies (6 atoms, 250 k-points, bands at 17 k-points): 24 s on 4 vCPUs (AMD EPYC).", "The learned potential PET-MAD, first guess at the structure, which DFT may not use (6 atoms): 12 s on 4 vCPUs (Intel Xeon).", "r²SCAN single point, 10 runs: from 5 s (6 atoms, 432 k-points, light settings) to 25 s (12 atoms, 216 k-points, spin-polarised, light settings) on 4 vCPUs (Intel Xeon), summing to 2.1 min.", "r²SCAN single point, 2 runs (12 atoms, spin-polarised): 9 s (216 k-points, light settings) and 19 s (704 k-points) on 16 vCPUs (AMD EPYC).", "r²SCAN relaxation, 2 runs (6 atoms, 588 k-points): 10 s (6 steps) and 22 s (spin-polarised, 5 steps) on 4 vCPUs (Intel Xeon).", "r²SCAN relaxation (12 atoms, 704 k-points, spin-polarised, 4 steps): 17 s on 16 vCPUs (AMD EPYC).", "r²SCAN single point with band energies (6 atoms, 1,408 k-points, bands at 328 k-points, spin-polarised): 9 s on 16 vCPUs (Intel Xeon).", "The learned potential PET-OMat, relaxations of the shaken end members, with the choice of their supercell (60 atoms): 37 s on 4 vCPUs (AMD EPYC).", "icet and the learned potential PET-OMat, search for a special quasirandom structure, and its relaxation to start DFT from (60 atoms): 39 s on 4 vCPUs (AMD EPYC).", "r²SCAN+U single point with band energies, 2 runs (60 atoms, 168 k-points, spin-polarised): 8.5 min (bands at 48 k-points) and 9.2 min (bands at 126 k-points) on 16 vCPUs (AMD EPYC).", "HSE06 single point with band energies, 4 runs (60 atoms, 12 k-points, spin-polarised): from 3.4 min (bands at 5 k-points) to 4.8 min (bands at 15 k-points) on 32 vCPUs (AMD EPYC), summing to 16 min.", "PBEsol+U single point, 7 runs (60 atoms, 8 k-points, spin-polarised): 14 to 79 s each on 16 vCPUs, summing to 3.6 min.", "PBEsol+U search for the lowest filling of the orbitals (60 atoms, 8 k-points, spin-polarised, light settings): 6.1 min on 16 vCPUs (AMD EPYC).", "Together these used 24 vCPU-hours.", "Of these, the runs added for a random alloy's supercell (methods run: r²SCAN+U, a learned potential, r²SCAN, HSE06, PBEsol+U) used 24 vCPU-hours.", "A calculation may also rest on runs that weren't added for it.", "Its runs, timed or not, include those on its pure end members."]}}